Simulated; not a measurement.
{"formula": "TiIrGe", "space_group": "Pnma", "property": "optical response and colour of a metal", "method": {"name": "r²SCAN", "program": "dft", "known_error": "In our tests on 21 metals, its reflectance near 633 nm missed the measured one by 4 percentage points in the median, but by 19 to 28 in copper, TiN and AuAl₂, and in an earlier test by 38 in VN."}, "notes": ["The spectrum is that of independent particles, without local fields or spin–orbit coupling. The free electrons' damping isn't calculated, but taken as 0.1 eV. The transitions between bands are smeared by 0.1 eV, and their lifetimes, which would smooth peaks and dips, are left out.", "A reflectance is a flat surface's at normal incidence, and the colour is that of its mirror reflection in daylight. They and ε are means over polarisations. The film is free-standing and has that mean ε, and the sunlight is AM1.5G. The sphere is far smaller than the wavelength, and a value for a range is a mean over photon energy.", "The lowest plasmon is taken as the first energy at which ε₁ rises through zero with an ε₂ under 2, or under 5 if that zero is sharp. The strongest peak of energy loss can lie far higher. Over 8 eV ε₁ often grazes zero, so the plasmon can be many eV wide, and another zero could have counted. Its energy hasn't been tested against measurement."], "structure": {"cell": {"a": 6.295, "b": 3.943, "c": 7.363}, "sites": [["Ti", "4c", 0.0273, 0.25, 0.188], ["Ir", "4c", 0.1535, 0.25, 0.5612], ["Ge", "4c", 0.2598, 0.25, 0.8791]], "relaxed_in": "r²SCAN", "starting_structure": "a calculated one from the Materials Project"}, "values": {"unscreened_plasma_energy_of_free_electrons_eV": 2.59, "least_unscreened_plasma_energy_over_polarisations_eV": 2.26, "polarisation_of_plasmon_and_onset": "along c", "lowest_plasmon_eV": 21.26, "interband_onset_eV": null, "reflectance_percent": {"450 nm": 49, "550 nm": 50, "633 nm": 53, "650 nm": 54}, "permittivity_at_633_nm": {"ε1": 6.2, "ε2": 23}, "interband_ε2": {"0.5 eV": 20, "0.75 eV": 18, "1 eV": 28, "1.25 eV": 30, "1.5 eV": 30, "2 eV": 23, "3 eV": 17, "5 eV": 12}, "colour_CIELAB": {"L*": 76, "a*": 2, "b*": 1, "C*": 2}, "sunlight_absorbed_by_an_opaque_piece_percent": 47, "daylight_through_a_10_nm_film_percent": 21, "width_of_hyperbolic_range_eV": 0.0, "absorption_of_a_small_sphere_in_water_um2_per_um3": {"400 to 700 nm": 12, "700 to 1350 nm": 3.5}, "mean_interband_ε2_from_800_to_2500_nm": 25}, "ground_state": {"method": "r²SCAN", "program": "dft", "energy_above_hull_meV_per_atom": 0, "magnetic_order": "none"}, "notes_on_the_results": {"notes": ["The free electrons' plasma energy is 2.59 eV (2.3 along a, 2.4 along b and 3.1 along c). The plasmon is given for light polarised along c, where the crystal conducts best. That polarisation's ε₁ first rises through zero at 0.65 eV, but with an ε₂ of 17 that is too damped to count as a plasmon. The lowest zero that is sharp, or has little loss, is the plasmon at 21.26 eV.", "Up to 8 eV, the mean ε₂ of the transitions between bands has a local peak of 32 at 1.2 eV. For light polarised along c, the ε₂ of the transitions between bands is already over 1 at 0.3 eV, the lowest energy that is looked at, so no onset is given. A clear window, in which it stays under 1 just above the plasmon, is looked for only where the plasmon lies under 5 eV.", "At 633 nm, depending on the polarisation, it reflects 54% along a, 51% along b and 55% along c, a contrast of 4 points.", "The absorption of a small sphere of it in water has no strong, clear peak between 0.5 and 5 eV, but rises to 44 μm² per μm³ by 5 eV. The sphere's plasmon needs ε₁ near −3.5 and a small ε₂.", "From 6.97 eV to 7.91 eV, ε₁ is negative for one polarisation and positive for another, and that is the widest of several such stretches. But to count as hyperbolic it has to be larger in size than ε₂ in both, and no such range is 0.05 eV wide. Within that stretch it comes nearest at 7.59 eV, where ε is 1.0 + 5.9i along a, 0.09 + 5.6i along b and −1.2 + 6.6i along c."]}, "run_times": {"this_property": ["r²SCAN single point with independent-particle optics (12 atoms, 320 k-points, 96 empty bands): 59 min on 4 vCPUs (AMD EPYC)."]}}